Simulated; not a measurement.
{"formula": "Fe4Al13", "space_group": "C2/m", "property": "sound speeds, the Debye temperature, and rough estimates of the thermal conductivity", "method": {"name": "Christoffel's equation for sound, starting from the crystal as relaxed in r²SCAN+rVV10", "program": "dft", "run_in": "r²SCAN+rVV10", "by_quantity": ["Debye temperature, longitudinal speed of sound, transverse speed of sound: r²SCAN+rVV10, from the elastic constants"], "in_general": "The elastic constants, from strained cells in the ground state's own method, give the speeds and the Debye temperature. Cahill's model gives the conductivity of a glass, and Slack's formula a rough one for the crystal, with no scattering calculated and the anharmonicity guessed from Poisson's ratio. In our test on 51 measured crystals, with r²SCAN's elastic constants, Slack's was typically off by a factor of 2.6, either way. The ground state's own program gives the stresses. Our own scripts fit the elastic constants to them, and apply the published formulas."}, "caution": "Some of these results are doubtful; see the notes after them.", "structure": {"cell": {"a": 15.317, "b": 7.976, "c": 12.301, "beta": 107.77}, "sites": [["Fe", "4i", 0.0969, 0, 0.5147], ["Fe", "4i", 0.0981, 0, 0.8764], ["Fe", "4i", 0.4092, 0, 0.5123], ["Fe", "4i", 0.4154, 0, 0.1179], ["Fe", "8j", 0.1805, 0.2949, 0.2228], ["Al", "2a", 0, 0, 0], ["Al", "4h", 0, 0.2509, 0.5], ["Al", "4i", 0.0205, 0, 0.6706], ["Al", "4i", 0.1747, 0, 0.2185], ["Al", "4i", 0.194, 0, 0.7279], ["Al", "4i", 0.2599, 0, 0.5439], ["Al", "4i", 0.2631, 0, 0.9623], ["Al", "4i", 0.4148, 0, 0.7132], ["Al", "4i", 0.4261, 0, 0.92], ["Al", "4i", 0.4341, 0, 0.3269], ["Al", "8j", 0.0074, 0.2338, 0.1693], ["Al", "8j", 0.132, 0.213, 0.3909], ["Al", "8j", 0.1376, 0.2182, 0.0224], ["Al", "8j", 0.1778, 0.2797, 0.8347], ["Al", "8j", 0.1855, 0.2831, 0.611]], "relaxed_in": "r²SCAN+rVV10", "starting_structure": "a calculated one from the Materials Project"}, "values": {"longitudinal_sound_speed_of_a_polycrystal_in_km/s": 7.83, "shear_sound_speed_of_a_polycrystal_in_km/s": 4.67, "Debye_mean_of_the_sound_speeds_in_km/s": 5.15, "highest_sound_speed_in_any_direction_in_km/s": 8.4, "lowest_sound_speed_in_any_direction_in_km/s": 4.2, "acoustic_impedance_of_a_polycrystal_in_MRayl": 31.3, "Debye_temperature_from_the_elastic_constants_in_K": 636, "least_lattice_thermal_conductivity_at_300_K_by_Cahill's_model_in_W/(m_K)": 1.28, "lattice_thermal_conductivity_at_300_K_by_Slack's_formula_in_W/(m_K)": null}, "notes_on_the_results": {"notes": ["Sound, from the elastic constants by the DFT code's r²SCAN+rVV10: in a polycrystal 7.83 km/s lengthwise and 4.67 in shear, from a bulk modulus of 129 GPa, a shear modulus of 87.1 GPa and a density of 4.00 g/cm³. Its acoustic impedance is 31.3 MRayl.", "The three waves' speeds in km/s are 8.04, 4.70 and 4.61 along a; 7.83, 4.61 and 4.20 along b; 8.38, 4.69 and 4.24 along c. Over all directions they range from 4.20 to 8.40.", "Debye temperature: 636 K, from a mean speed of 5.15 km/s, which is over the single crystal's directions and weights the slowest waves most.", "Cahill's model gives 1.28 W/(m K) at 300 K for the conductivity that its lattice would have as a glass, which is roughly the least that it could have.", "In r²SCAN+rVV10 it is a metal, whose electrons carry and scatter heat, so Slack's estimate is left out.", "A strain moves atoms by up to 0.06 Å, so a constant may depend on the strain's size."]}, "run_times": {"this_calculation": ["r²SCAN+rVV10 relaxation in a fixed cell for the elastic constants, 9 runs (102 atoms, 108 k-points, spin-polarised): from 27 min (5 steps) to 10 h (6 steps) on 32 vCPUs, summing to 22 h.", "r²SCAN+rVV10 relaxation in a fixed cell for the elastic constants, with its SCF unconverged (102 atoms, 108 k-points, spin-polarised): 2.4 h on 32 vCPUs (AMD EPYC).", "r²SCAN+rVV10 single point for the elastic constants (102 atoms, 108 k-points, spin-polarised): 20 min on 32 vCPUs (Intel Xeon).", "Together these used 803 vCPU-hours."]}}